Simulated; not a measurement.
{"formula": "C20H16Cl2N2O4Zn2", "space_group": "P-1", "property": "relaxed structure and formation energy", "method": {"name": "r²SCAN+rVV10", "program": "dft", "known_error": "On molecular and organic crystals with hydrogen in our tests, none with a Hubbard U, it put 14 formation energies 0.1 eV per atom below their measured enthalpies, and made volumes 5% too small, on average. Its competing phases and elements may have used one too. Put on one zero, their energies agreed within 0.13 meV per atom in nine of ten, but about one magnetic run in fifty ended in another state."}, "notes": ["The hull is built from a list of measured and predicted phases of these elements, in the same method. Most of those were relaxed by a learned potential and then loosely by DFT, which in a few left the potential's cell as it was.", "The formation energy leaves out zero-point energy, which matters with so much hydrogen.", "An organic compound can lie far above the hull and still keep, since its bonds change only over high barriers.", "The groups are judged by their atoms' distances, and leave out bonds to metals.", "A label such as H1 counts that element's sites, in the structure's order.", "The formation energy is relative to N₂ molecules, H₂ molecules, hcp Zn, graphite, O₂ molecules and Cl₂ molecules.", "Our list of phases has no other structure of this formula, so none was compared.", "The gap in r²SCAN+rVV10 is typically 20 to 30% too narrow, by our tests."], "values": {"formation_energy_eV_per_atom": -0.325, "energy_above_hull_meV_per_atom": 171, "cohesive_energy_eV_per_atom": 5.08, "band_gap_eV": 3.66, "gap_is_direct": false, "least_direct_gap_eV": 3.68, "density_g_per_cm3": 1.9, "volume_Å3_per_atom": 10.46, "magnetic_order": "none", "covalent_groups_of_non_metals_per_formula_unit": {"C12H12N2": 1, "C8H4O4": 1}, "dimensions_of_bonding": 2, "is_polar": false, "nearest_neighbours_Å": {"H–C": 1.08, "C–O": 1.27, "N–C": 1.34, "C–C": 1.38, "Zn–O": 1.96, "Zn–Cl": 2.21}, "neighbours": {"N": "2 C at 1.34 Å (119° apart) and 1 Zn at 2.00 Å", "H1, H2, H3, H4, H5, H6, H7 and H8": "1 C at 1.08 to 1.10 Å", "Zn": "2 O at 1.96 and 1.98 Å, 1 N at 2.00 Å and 1 Cl at 2.21 Å [ZnO₂NCl tetrahedron, angles 102 to 122°]", "C1, C5, C7 and C8": "1 H at 1.08 Å and 2 C at 1.38 to 1.40 Å (C–C–C 119 to 120°)", "C2 and C10": "1 H at 1.08 Å, 1 N at 1.34 Å and 1 C at 1.38 Å (N–C–C 122 to 123°)", "C3 and C6": "3 C at 1.39 to 1.50 Å", "C4": "2 H at 1.10 Å (105° apart) and 2 C at 1.50 and 1.52 Å (C–C–C 115°)", "C9": "2 O at 1.27 Å (123° apart) and 1 C at 1.48 Å", "O1 and O2": "1 C at 1.27 Å and 1 Zn at 1.96 to 1.98 Å (C–O–Zn 112 to 124°)", "Cl": "1 Zn at 2.21 Å"}, "shortest_distances_of_other_pairs_Å": {"Zn–Zn": 3.66}, "lowest_mixture_of_other_formulas": [{"formula": "C", "share_of_atoms": 0.413}, {"formula": "NH4Cl", "space_group": "P-43m", "share_of_atoms": 0.261, "formation_energy_eV_per_atom": -0.706, "structure_is_from": "the Materials Project"}, {"formula": "H2O", "space_group": "R-3", "share_of_atoms": 0.13, "formation_energy_eV_per_atom": -1.067, "structure_is_from": "the Materials Project"}, {"formula": "CH4", "space_group": "I-43m", "share_of_atoms": 0.109, "formation_energy_eV_per_atom": -0.258, "structure_is_from": "the Materials Project"}, {"formula": "ZnO", "space_group": "P6_3mc", "share_of_atoms": 0.087, "formation_energy_eV_per_atom": -1.665, "structure_is_from": "the Materials Project"}], "energy_above_that_mixture_meV_per_atom": 171}, "measured": ["Measured at 100 K: a = 7.165 Å, b = 7.332 Å, c = 10.218 Å, α = 74.64°, β = 75.17° and γ = 85.18° (Hulvey et al., Crystal Growth & Design, 2010; COD 4501574). The relaxed volume is 3.8% smaller. In the measured cell, the relaxed fractional coordinates put every atom but H within 0.07 Å of its measured place, and every H within 0.20 Å. A measured place of H is often rough, above all where it was found with X-rays, which hardly see H and put it too near the atom that it is bonded to.", "Measured: volume 10.88 Å³/atom (100 K, diffraction)."], "structure": {"cell": {"a": 7.084, "b": 7.291, "c": 9.985, "alpha": 75.5, "beta": 74.59, "gamma": 85.31}, "sites": [["N", "2i", 0.2428, 0.1071, 0.2744], ["H", "2i", 0.028, 0.7691, 0.7379], ["H", "2i", 0.1111, 0.4562, 0.6174], ["H", "2i", 0.1285, 0.3262, 0.8984], ["H", "2i", 0.192, 0.3899, 0.4555], ["H", "2i", 0.2098, 0.0668, 0.6232], ["H", "2i", 0.3415, 0.6516, 0.4077], ["H", "2i", 0.3547, 0.0554, 0.9495], ["H", "2i", 0.498, 0.9609, 0.298], ["Zn", "2i", 0.3977, 0.3423, 0.1748], ["C", "2i", 0.052, 0.0682, 0.6409], ["C", "2i", 0.0478, 0.0992, 0.2962], ["C", "2i", 0.0497, 0.7638, 0.4006], ["C", "2i", 0.0589, 0.418, 0.5339], ["C", "2i", 0.0731, 0.1835, 0.9424], ["C", "2i", 0.1274, 0.8482, 0.027], ["C", "2i", 0.1997, 0.0316, 0.9695], ["C", "2i", 0.2518, 0.7745, 0.3778], ["C", "2i", 0.2647, 0.6878, 0.0577], ["C", "2i", 0.3415, 0.9473, 0.3157], ["O", "2i", 0.1939, 0.5312, 0.136], ["O", "2i", 0.4475, 0.7132, 0.0078], ["Cl", "2i", 0.3979, 0.6215, 0.7013]], "relaxed_in": "r²SCAN+rVV10", "before_relaxation": {"source": "a measured one from the Crystallography Open Database", "space_group": "P-1", "cell": {"a": 7.165, "b": 7.332, "c": 10.218, "alpha": 74.64, "beta": 75.17, "gamma": 85.18}, "sites": [["N", "2i", 0.246, 0.1072, 0.2748], ["H", "2i", 0.0185, 0.7884, 0.7352], ["H", "2i", 0.0984, 0.4536, 0.6102], ["H", "2i", 0.116, 0.3086, 0.9041], ["H", "2i", 0.1745, 0.3941, 0.4659], ["H", "2i", 0.1823, 0.0667, 0.6295], ["H", "2i", 0.3293, 0.6649, 0.4041], ["H", "2i", 0.3317, 0.0566, 0.9448], ["H", "2i", 0.4759, 0.9476, 0.3036], ["Zn", "2i", 0.4028, 0.343, 0.1746], ["C", "2i", 0.0461, 0.0666, 0.6429], ["C", "2i", 0.0516, 0.0991, 0.2949], ["C", "2i", 0.0523, 0.7644, 0.4012], ["C", "2i", 0.0567, 0.4172, 0.5356], ["C", "2i", 0.0696, 0.1833, 0.9426], ["C", "2i", 0.1282, 0.85, 0.0261], ["C", "2i", 0.1971, 0.0344, 0.9674], ["C", "2i", 0.2544, 0.7754, 0.3776], ["C", "2i", 0.2665, 0.688, 0.0554], ["C", "2i", 0.34, 0.9437, 0.3173], ["O", "2i", 0.2012, 0.5323, 0.1383], ["O", "2i", 0.4476, 0.7152, 0.0032], ["Cl", "2i", 0.3956, 0.6199, 0.7028]]}}, "notes_on_the_results": {"notes": ["DFT reaches this structure both by itself and after a learned potential has taken the relaxation's first steps. No distortion of lower symmetry was looked for, except any that an order of spins or orbitals brings, so the crystal may be unstable against one.", "The strongest bonds, judged by their lengths, form layers, and the shortest contact between those is H–H at 2.38 Å. Between atoms other than H it is C–C at 3.30 Å.", "No moments survive from a start with parallel spins.", "The band gap is indirect, from a point near k = (−0.14, 0.15, 0.4) to the zone-boundary point k = (0, 0.5, 0). The least direct gap lies at a point near k = (0.21, −0.38, 0.15). Here k is in the reciprocal axes of the conventional cell."]}, "run_times": {"relaxation_and_ground_state": ["The learned potential PET-MAD, first guess at the structure, which DFT may not use (46 atoms): 29 s on 4 vCPUs (AMD EPYC).", "r²SCAN+rVV10 single point, 2 runs (46 atoms, 24 k-points, spin-polarised): 13 to 15 s each on 16 vCPUs (AMD EPYC).", "r²SCAN+rVV10 relaxation, 5 runs (46 atoms): from 9 s (24 k-points, 2 steps) to 30 s (24 k-points, 13 steps) on 16 vCPUs (AMD EPYC), summing to 94 s.", "r²SCAN+rVV10 single point with band energies, 3 runs (46 atoms, 24 k-points): from 15 s (bands at 15 k-points) to 26 s (bands at 108 k-points) on 16 vCPUs (AMD EPYC), summing to 59 s.", "Together these used 50 vCPU-minutes."]}}